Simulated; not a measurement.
{"fragment": "ring-C6", "formula": "C6", "abbreviations": {"ring-C6": "a ring of bare carbon atoms, C6"}, "face": "Al₃Ti(110)", "about": "Part of a survey of atoms and small clusters of C, B, Si and P, some with N or O, which a precursor or co-reactant might leave in the thermal atomic layer deposition of Al3Ti on itself. The slab was cut from the crystal at rev-vdW-DF2's lattice (a = 3.833, c = 8.610 Å), and is 8.1 Å thick, with its lowest 57% of atoms held and Al outermost. In rev-vdW-DF2 it had the lowest surface energy of 23 endings of 9 low-index faces that aren't polar, each in its smallest cell, at chemical potentials midway between those of the film's equilibria with its two neighbouring solids. In rev-vdW-DF2's tests of this slab with Cl, CO and an adatom, a finer k-mesh than the energies' moved an energy of adsorption by up to 0.03 eV (1.9%), a wider cell (where the site was the same) by 0.007 eV (0.5%), and more held layers by 0.07 eV (4.5%), where the percentages are of those energies' mean size.", "method": "Plane-wave PAW DFT. rev-vdW-DF2 made the structures and vibrations, from starts that learned potentials proposed, and r²SCAN+rVV10, optB88-vdW and RPBE are single points on those structures. optB88-vdW is close kin to rev-vdW-DF2, so their agreement shows little, and RPBE has no dispersion, so it binds large fragments too weakly. A star marks what is adsorbed. Each fragment is alone in its cell on a clean face, where a film that grows is crowded and rough. Energies are electronic, with no zero-point energy unless they say so. The slab is Al66Ti18, with its lowest 48 atoms held, in a cell of 1.40 nm² by 22.5 Å, with a dipole correction. Its k-mesh is 2×2 shifted for structures and 3×3 shifted for energies, which are extrapolated from a Gaussian smearing of 0.2 eV. Each energy had a search for lower electronic states. rev-vdW-DF2's also tested for a magnet, and the other methods have spin only where it found one. Free molecules and solids were relaxed in rev-vdW-DF2 too, in cells and meshes of their own, and each method has one cutoff for them and the slab. Atoms count as bonded within 1.22 times the sum of their covalent radii plus 0.1 Å, and hollows of different stacking aren't told apart. Wavenumbers are with the slab held still, so by the reduced mass the stretch of a bond to one of its atoms is too low, by up to about half where that atom is much the lighter.", "search": "The learned potential PET-MAD relaxed 112 starts, which were made by docking it at random sites. It then tried 96 changes to the lowest. Another learned potential relaxed 144 more starts. DFT relaxed 2 of the proposed structures.", "known_errors": ["Against 9 binding energies of H, O and small molecules on Ru, Rh and Ir, derived from measurements, the mean absolute error was 0.33 eV (29% of the mean size) in rev-vdW-DF2, 0.49 (43%) in r²SCAN+rVV10, 0.33 (29%) in optB88-vdW and 0.29 (25%) in RPBE. In rev-vdW-DF2, all of them were too strong. RPBE's error is mostly that of NH₃ and two alkanes, which it binds too weakly or not at all. In rev-vdW-DF2, 7 differences between them of over 0.2 eV (0.61 on average) were 25% off, and 100% had the right sign. So rev-vdW-DF2 missed our pass mark (0.2 eV and 25%, with differences under 50% off and 85% right in sign). Trends between faces are barely tested. No measured case had a halogen, a precursor or a large ligand, or was on Mo or a compound.", "No measured case had B, Si, P, a bare cluster or a C–C scission, and the error in an energy of formation grows with each atom.", "A random 75 early fragments were searched again, about three times as hard and from another seed. In rev-vdW-DF2 that found a state over 0.1 eV lower (3% of a mean formation energy) in 6 of them, by at most 0.8 eV. The larger ones among them had had about 50 to 65 starts on PET-MAD, where later ones have 112."], "first_starts_that_became_something_else_on_PET-MAD": {"cyclo[C(C)CCCC]*": 1}, "formation_energy_eV": {"reaction": "6 CH4(g) → ring-C6* + 12 H2(g)", "rev-vdW-DF2": 10.54, "r²SCAN+rVV10": 12.1, "optB88-vdW": 10.3, "RPBE": 12.85, "range": "2.55 eV, 22% of their mean size (1.80 eV without RPBE)", "signs": "agree"}, "formation_energy_per_atom_eV": {"rev-vdW-DF2": 1.76, "r²SCAN+rVV10": 2.02, "optB88-vdW": 1.72, "RPBE": 2.14}, "in_rev-vdW-DF2": {"bonded": "C to 1 Al and 1 Ti (×6)", "bonds_to_the_slab_Å": {"C1–Al(s)": [1.94], "C1–Ti(s)": [2.43], "C2–Al(s)": [1.94], "C2–Ti(s)": [2.42], "C3–Al(s)": [2.06], "C3–Ti(s)": [2.22], "C4–Al(s)": [1.94], "C4–Ti(s)": [2.42], "C5–Al(s)": [1.94], "C5–Ti(s)": [2.42], "C6–Al(s)": [2.06], "C6–Ti(s)": [2.22]}, "own_bonds_Å": {"C1–C2": 1.43, "C2–C3": 1.42, "C3–C4": 1.42, "C4–C5": 1.43, "C1–C6": 1.42, "C5–C6": 1.42}, "bader_charge_e": "not given, as its basins were doubtful", "work_function_eV": {"clean": 4.3, "with_it": 4.16}, "d_band_centre_of_the_bonded_atoms_when_clean_eV": 1.23, "largest_move_of_a_slab_atom_Å": 0.84, "wavenumbers_cm-1": "191 288 289 318 385 421 453 517 661 679 741 958 1026 1097 1139 1240 1247 1258", "poses_and_their_eV_above_it_on_the_structures_mesh": [["C to 1 Al and 1 Ti (×6)", 0.0], ["C to 1 Al and 1 Ti (×2); C to 2 Al and 1 Ti (×2); C to 3 Al and 1 Ti (×2)", 0.06]], "structure_Å": "C1 0.00 0.00 0.79; C2 -1.43 0.01 0.79; C3 -2.11 1.22 0.54; C4 -1.42 2.44 0.79; C5 0.01 2.43 0.79; C6 0.70 1.21 0.54; Ti(s) -0.71 1.22 -1.18; Al(s) 0.91 -1.65 0.34; Al(s) -2.33 -1.65 0.34; Al(s) -3.51 1.22 -0.97; Al(s) -2.32 4.09 0.34; Al(s) 0.91 4.09 0.34; Al(s) 2.10 1.22 -0.97"}, "notes_on_the_results": {"doubts": ["It moves an atom of the slab by 0.84 Å, so it doesn't simply lie on the face as that was cut."]}, "run_times": ["a search for a fragment's poses with the learned potential PET-MAD (90 atoms): 1,117 s on 16 vCPUs (Intel Xeon).", "relaxations with a learned potential, and not DFT (90 atoms): 16 s on one shared H100.", "rev-vdW-DF2 relaxation of a slab, 3 runs (84 to 90 atoms): 22 to 109 s each on 16 vCPUs (AMD EPYC, Intel Xeon).", "rev-vdW-DF2 single point on a slab, with a search for lower electronic states, 4 runs (84 to 90 atoms): 23 to 347 s each on 16 vCPUs (AMD EPYC, Intel Xeon).", "r²SCAN+rVV10 single point on a slab, with a search for lower electronic states, 2 runs (84 to 90 atoms): 97 to 110 s each on 16 vCPUs (AMD EPYC).", "optB88-vdW single point on a slab, with a search for lower electronic states, 2 runs (84 to 90 atoms): 29 to 43 s each on 16 vCPUs (AMD EPYC).", "RPBE single point on a slab, with a search for lower electronic states, 2 runs (84 to 90 atoms): 20 to 31 s each on 16 vCPUs (AMD EPYC).", "rev-vdW-DF2 force constants of an adsorbate by finite differences in the DFT code (90 atoms): 360 s on 16 vCPUs (AMD EPYC)."]}